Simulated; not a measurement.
{"formula": "CaFe2F10", "space_group": "Pc", "property": "Bader charges", "method": {"name": "r²SCAN+U (U = 2.5 eV on Fe), with Bader's analysis of the density", "program": "our DFT code", "known_error": "In our tests on over 100 crystals, our DFT code's and VASP's mean charges of an element differed by 0.01 e in the median, and by about 0.3 e at most, in perchlorates, where our DFT code's match a calculation with all the electrons."}, "notes": ["Sites are numbered by element in the order of the structure's list, and are given only where an element's atoms differ by 0.05 e or more.", "A Bader charge is not an oxidation state: in a salt it's usually smaller, and in an alloy it also counts how the atoms share the space.", "Our own script averages the atoms' charges, and gives any maximum of the density on a bond between two like atoms of a non-metal or metalloid to those atoms.", "The remaining notes are on the crystal's structure and ground state.", "In our tests on five chlorides and bromides, the gap in r²SCAN with a U was up to 1.5 eV too narrow. We have tested no fluoride, whose gap may be several eV too narrow.", "r²SCAN+U can choose the wrong magnetic order, or give one to a crystal that really has none."], "values": {"mean_charges_e": {"Ca": 1.73, "Fe": 2.25, "F": -0.62}, "charges_of_unlike_sites_e": {"F1": -0.62, "F2": -0.6, "F3": -0.49, "F4": -0.74, "F5": -0.66, "F6": -0.5, "F7": -0.7, "F8": -0.65, "F9": -0.64, "F10": -0.64}, "mean_basin_volumes_Å3": {"Ca": 12.0, "Fe": 6.4, "F": 15.8}}, "structure": {"cell": {"a": 5.332, "b": 9.902, "c": 7.626, "beta": 111.4}, "sites": [["Ca", "2a", 0, 0.2354, 0], ["Fe", "2a", 0.3495, 0.0082, 0.3514], ["Fe", "2a", 0.5781, 0.498, 0.6271], ["F", "2a", 0.0707, 0.1236, 0.2931], ["F", "2a", 0.119, 0.1272, 0.7597], ["F", "2a", 0.2952, 0.4019, 0.5893], ["F", "2a", 0.3278, 0.0545, 0.092], ["F", "2a", 0.3734, 0.3537, 0.0296], ["F", "2a", 0.5686, 0.1378, 0.4524], ["F", "2a", 0.5816, 0.4496, 0.3788], ["F", "2a", 0.628, 0.1045, 0.8846], ["F", "2a", 0.7944, 0.3586, 0.7378], ["F", "2a", 0.8687, 0.3984, 0.1611]], "relaxed_in": "r²SCAN+U (U = 2.5 eV on Fe)", "starting_structure": "a calculated one from the Materials Project"}, "ground_state": {"method": "r²SCAN+U", "program": "our DFT code", "energy_above_hull_meV_per_atom": 8, "magnetic_order": "antiferromagnetic"}, "notes_on_the_results": {"notes": ["The basins leave out 3% of the cell, where the density is under 0.001 electrons per bohr³."]}, "run_times": {"this_property": ["Our DFT code, r²SCAN+U single point with Bader charges (26 atoms, 108 k-points, spin-polarised): 2.4 min on 16 vCPUs (AMD EPYC)."]}}